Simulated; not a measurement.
{"material": "amorphous Hf₇₆Mg₁₉La₅ oxide", "nominal_atomic_percent": {"Hf": 27.29, "La": 1.8, "Mg": 6.82, "O": 64.09}, "how_its_cells_were_made": "The learned potential PET-MAD-S 1.6 cooled 6 melts of about 102 atoms (starting temperature 4200 to 4400 K) at 93 to 97 K/ps, with its pressure corrected to DFT's, to 45% of their starting temperature, and then to 300 K in a few ps. VASP, in r²SCAN+rVV10 without spin, then relaxed each glass's atoms and volume at 0 K. Springs kept the hot anions from pairing. So fast a quench leaves more disorder than a real glass has, and the composition may really crystallise or unmix.", "cell": "Number 4 of 6. One cell's values scatter about the glass's.", "atoms_in_the_cell": {"Hf": 28, "La": 2, "Mg": 7, "O": 66}, "structure": {"method": "A learned potential's quench, last relaxed in r²SCAN+rVV10 by our DFT code.", "cubic_cell_side_angstrom": 10.774, "positions_angstrom": {"Hf": [[1.18, 4.32, 4.93], [8.57, 4.46, 4.31], [8.24, 10.02, 5.23], [4.2, 2.14, 0.59], [3.03, 7.57, 2.71], [7.0, 3.53, 1.26], [10.06, 5.16, 7.64], [7.31, 2.16, 7.23], [3.1, 1.58, 3.82], [8.29, 8.45, 9.03], [0.31, 7.43, 1.09], [6.18, 7.11, 3.34], [4.87, 9.76, 4.86], [4.71, 7.71, 7.51], [8.22, 6.28, 0.72], [10.73, 1.47, 5.33], [5.68, 8.91, 0.26], [6.42, 5.02, 9.04], [9.41, 1.36, 2.19], [1.64, 1.97, 8.42], [1.08, 8.29, 8.43], [4.28, 0.03, 8.68], [9.4, 2.74, 9.84], [4.1, 5.72, 0.45], [3.99, 3.23, 6.73], [0.23, 8.48, 4.31], [6.45, 1.73, 3.95], [7.79, 7.06, 6.22]], "La": [[1.41, 10.67, 0.44], [1.05, 4.06, 1.64]], "Mg": [[2.46, 6.87, 5.88], [6.88, 0.89, 10.07], [9.9, 0.28, 8.08], [4.25, 4.45, 3.96], [8.64, 9.2, 1.49], [2.3, 10.29, 6.57], [2.23, 5.46, 8.37]], "O": [[4.13, 7.74, 0.76], [4.42, 5.69, 9.26], [3.24, 3.9, 0.49], [1.7, 6.84, 4.1], [8.25, 3.83, 8.1], [9.13, 5.6, 5.88], [2.31, 9.96, 8.6], [10.06, 9.21, 8.47], [7.05, 7.94, 1.7], [5.86, 2.84, 10.4], [2.69, 3.66, 8.17], [1.22, 8.5, 10.46], [9.32, 7.9, 0.07], [5.41, 2.83, 2.31], [8.76, 6.68, 8.08], [0.17, 1.16, 9.57], [6.22, 6.37, 7.43], [4.37, 9.71, 6.88], [5.97, 0.99, 8.26], [4.89, 0.51, 3.44], [7.49, 9.77, 10.47], [1.87, 2.41, 5.44], [6.42, 0.37, 5.52], [10.28, 10.36, 4.52], [10.18, 5.66, 0.92], [1.53, 8.85, 2.41], [5.02, 0.1, 0.08], [8.18, 4.46, 10.47], [8.0, 1.83, 0.64], [0.21, 1.9, 3.35], [8.42, 1.34, 8.82], [4.71, 8.64, 3.1], [9.26, 8.2, 5.29], [3.0, 1.41, 9.87], [2.76, 1.38, 1.86], [5.71, 3.61, 7.62], [7.35, 3.01, 5.34], [9.86, 7.95, 2.65], [5.08, 8.89, 9.14], [4.3, 7.67, 5.48], [1.2, 8.56, 6.23], [8.9, 0.87, 6.34], [10.49, 4.76, 3.59], [8.06, 2.84, 2.97], [4.54, 5.97, 2.79], [7.93, 0.24, 3.35], [3.36, 1.32, 7.29], [3.34, 4.88, 5.71], [2.85, 7.21, 7.82], [10.35, 2.6, 0.84], [7.56, 8.96, 7.19], [10.04, 10.52, 1.32], [6.93, 5.87, 4.74], [10.17, 3.35, 5.7], [1.0, 5.47, 6.56], [2.84, 10.56, 4.72], [0.11, 3.54, 8.69], [6.98, 7.06, 9.94], [4.64, 2.64, 4.83], [0.74, 0.73, 7.02], [2.12, 6.29, 1.33], [6.74, 8.57, 4.71], [7.7, 5.31, 2.46], [2.53, 3.73, 3.41], [6.02, 5.25, 0.53], [0.52, 6.35, 8.88]]}}, "density": {"method": "The volume that VASP's r²SCAN+rVV10 gave after the learned potential's quench.", "known_error": "It was 4% from the measured density (root mean square) in 45 oxide glasses and dense films.", "g_per_cm3": 8.63}, "thermal_conductivity": {"method": "Calculated by the harmonic theory of Allen and Feldman, in r²SCAN+rVV10 without spin, by our plane-wave PAW DFT code. That relaxed the cell's atoms again at its volume, to 0.003 eV/Å, and found its force constants by perturbation theory, at 500 eV and Γ. They were interpolated to 4×4×4 wavevectors, with the long-ranged forces of the Born charges. A mode's diffusivity sums its couplings to the others by the heat flux, and we gave that sum's delta function a Gaussian's standard deviation of 1.1 meV, which is four spacings of the lower half of the modes. The modes have Bose–Einstein statistics, and the structure is frozen at every temperature. Anharmonicity, the long free paths of sound waves, any electrons' heat and a film's interfaces are left out.", "known_error": "It usually reads low, and it failed its check on films. For about 55 bulk oxide glasses at room temperature, it gave a median 0.8 of the measured value, and 0.65 to 1.1 for eight in ten. About a quarter of those were measured as diffusivities, which we multiplied by our own heat capacities. For 19 oxide and nitride films the median was 0.8 too, but that range was 0.5 to 1.6, and it predicted the changes between one laboratory's films no better than assuming none. In–Zn and In–Ga–Zn oxides read 0.45 to 0.75, and no oxide of Hf or Zr could be checked. Other temperatures are nearly unchecked, and the cold values can be much lower still, as Si₃N₄'s was at 100 K.", "cautions": ["Some of these results are doubtful; see the notes after them."], "at_300_k_w_per_m_k": 0.836, "along_x_y_and_z_at_300_k_w_per_m_k": [0.885, 0.795, 0.829], "by_temperature_w_per_m_k": {"100 K": 0.398, "150 K": 0.557, "200 K": 0.681, "250 K": 0.772, "300 K": 0.836, "400 K": 0.916, "500 K": 0.96, "600 K": 0.986}, "notes_on_the_results": {"cautions": ["In this cell, some interpolated modes away from Γ are imaginary, and are left out."]}}, "dielectric_response": {"method": "Perturbation theory in r²SCAN+rVV10 by our DFT code, on a shifted 2×2×2 mesh, with the ions' part from the harmonic modes at Γ. One soft mode can dominate that part in a cell.", "known_error": "These weren't themselves checked against measurements. In 356 oxide cells both constants were a median 2% above those of a method in VASP, whose static constant erred by about 25% against measured oxides. That one was 1.6 to 1.8 times too high for five of nine films with much La or Zr, and only 0.4 to 0.6 of the four highest measured constants, those of Nb₂O₅, SrTa₂O₆, LaLuO₃ and a bismuth borate.", "electronic_dielectric_constant": 4.21, "static_dielectric_constant": 21.3, "mean_born_charges_e": {"Hf": 4.9, "La": 4.31, "Mg": 2.11, "O": -2.43}}, "run_times": ["r²SCAN+rVV10 relaxation, perturbation theory with a field and Allen–Feldman sums in our DFT code (103 atoms): 931 s on 16 vCPUs (AMD EPYC)."]}